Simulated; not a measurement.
{"film": "Ru", "face": "Ru(10-11)", "precursor": "RuCp2", "co_reactants": ["N2H4"], "abbreviations": {"CpH": "cyclopentadiene, C5H6", "Cp": "cyclopentadienyl, C5H5"}, "about": "A calculated cycle of thermal atomic layer deposition (ALD), in growth on one face of the film itself, so it says nothing of nucleation on another material. Its values are calculated, and use a measurement only where they say so. The precursor and the process may never have been tried, and volatility wasn't calculated. * marks an adsorbed species, (g) a gas and (s) a solid. Formulas show which atoms are joined, and no multiple bonds.", "caveat": "In rev-vdW-DF2's tests of this slab with Cl, CO and an adatom, a finer k-mesh than the energies' moved an energy of adsorption by up to 0.02 eV (1.0%), a wider cell (where the site was the same) by 0.008 eV (0.4%), and more held layers by 0.09 eV (4.8%), where the percentages are of those energies' mean size.", "series": ["Thermal ALD on Ru(10-11) with N2H4, in which the metal's precursor changes", "Thermal ALD on Ru(10-11) from RuCp2, in which the co-reactant changes", "Thermal ALD from RuCp2 and N2H4, in which the film or its face changes"], "conditions": "RuCp2 at 10 Pa for 2 s, then N2H4 at 100 Pa for 10 s, each followed by 5 s in vacuum.", "method": {"slab": "The slab was cut from the crystal at rev-vdW-DF2's lattice (a = 2.711, c = 4.276 Å), and is 6.5 Å thick, with its lowest 50% of atoms held. In rev-vdW-DF2 its surface energy is 10% above that of the lowest face that was tried, (0001).", "dft": "Plane-wave PAW DFT in our DFT code. Each adsorbed fragment and each step was calculated alone on a slab about 11 to 14 Å wide. Learned potentials proposed poses and paths, and rev-vdW-DF2 gave the structures and the adsorbates' harmonic vibrations. r²SCAN+rVV10, optB88-vdW and RPBE are single points on those. optB88-vdW is close kin to rev-vdW-DF2, so their agreement shows little. RPBE has no dispersion, and can leave a molecule unbound on those structures, which acts as a false barrier to its landing, so its kinetics means little for bulky precursors.", "network": "The steps were listed by rule: the loss of each ligand, the scissions of small fragments, chosen transfers of H and of ligands, and the ways to volatile products. A step outside that list may be faster. A metal complex or silane that any of our cycles doses is taken only in the pose in which it lands, even where a step makes it on the face. Some have a form that is lower by 0.2 to about 2 eV, so such a step can be far too slow. A larger ligand breaks down only by the one or two routes that a rough search with the learned potential PET-MAD found easiest, and takes H in one order. That choice matters: for one Ru precursor, adding other cycles' carbon fragments cut the growth 7 to 600 times, and the precursor's own deposition thousands of times.", "rates": "Harmonic transition-state theory, on the adsorbates' own modes less a saddle's lowest, with those under 50 cm⁻¹ raised to that, and ideal gases with their full entropy. There's no tunnelling, and equivalent paths count once. Diffusion and a molecule's landing in its adsorbed state are assumed to have no barrier. An atom joins or leaves a solid, with no barrier, as a bare adatom. On a flat face a lone one usually lies well above the solid, so the last ligand may leave more easily at a real step or island. A metal atom can also do so with one of the face's O, as at a kink, and in a further run with one halogen. Either can give etching, which may or may not be real. Where DFT's layers of a compound film's own elements, or of Al or Zn, gather into islands, atoms also pass straight between those and the solids, which can speed etching as well as growth, though a step's values are a lone adatom's. Other atoms first have to leave theirs.", "simulation": "Our own mean-field rate equations, with 15 sites a nm² and nothing fitted to measurements, ran from the clean face for up to 100 cycles. Residues can go on building up for thousands, so even a growth that isn't marked as still changing may later fall, or stop. By-products never return, one with a metal, Si or B but no C or H leaves no faster than its vapour pressure in that functional allows (where it isn't also a reactant, and the calculated solids and 100 Pa of O2 can make it up; RPBE's is often many powers of ten above the others', and can give false etching), and the face keeps its structure. In a cycle, residues stay on top and block the face, and a solid that their chemical potentials favour is only noted. The precursor was also run by itself, on the steps that all its cycles on this face share, and once more with its metal's carbides, nitrides, oxides and phosphides free to grow and one atomic layer of the film within reach. Any carbon of its own can also become graphite, with no barrier, in a third such run, and in no other. In those three its own O, and its N except on a nitride, are crowded as its other fragments are. No other solid has a surface of its own, so the model can miss the growth of an oxide that ends a real window. The cycles ended sooner only where they repeated exactly, or were very slow to integrate. Any others are marked as still changing if their deposit varied by over 5% plus 0.005 atoms a nm² in the last 30, unless they swing. A swing's mean can depend on the time steps. Bare foreign adatoms that are under 1e-20 a site name no solid, unless the face also holds islands of them, or bare carbon chains.", "crowding": "A fragment's binding weakens as in DFT's layers of it, or of one with the same two or more atoms other than H, and steeply beyond the densest, which a small cell can make too sharp for a large ligand. Any other, and NH3, is raised by the layer's spreading pressure times its van der Waals footprint, and if it's volatile by at most its binding. Any attraction in DFT's layers is left out, unless single atoms gather into islands. A gas with a calculated vapour pressure counts as volatile above 1e-4 Pa, a sharp switch that can itself start or stop the growth. Only this cycle's own layers lend their curves, so another cycle on this face may crowd the same fragment differently. A molecule that may lie on top of the layer takes almost no room, so one that evaporates slowly can pile up past a layer. A metal complex's saddle is raised as its reactants are, and any other by the mean of its two sides. There are no hydrogen bonds between unlike species, so NH3 and H2O are hindered too much. In 5678 of our rev-vdW-DF2 calculations of a fragment or a saddle in a layer of another, made after this rule was chosen, the mean rise was 0.52 eV, and 0.80 eV by this rule, whose mean error was 0.50 eV (77% of the rises' mean size). 40% of those layers were of O, CO, Cl or F, and 75% on pure metals. A full layer can jam, since a step's products need their whole size in it, which can give a false lack of growth. Growth can be very sensitive to those sizes: making one residue 7% smaller cut one cycle's a hundredfold, and giving fragments that differ only in H their own sizes, in place of one, moved some onsets by over 200 K, in several functionals alike. The model also assumes that H crowds only H, that bare metal atoms crowd only each other, that a co-reactant's own O, N, halogen, Si, B, Al or Zn species crowd only each other (but for O beside a halide or oxide precursor), and that all the rest crowd each other. In DFT's layers those groups do crowd each other. The assumption stands in for a real layer's defects and for reactions on top of it, so the groups' amounts can add up to more than a real face holds. One further run has a single group. Where a layer was calculated in two cells, and its lone fragment binds more strongly in the wider one than in the narrower, that gain is left out, as is any smaller repulsion."}, "checks_against_measurements": ["This model missed our pass mark against published processes (70% of each outcome right, and temperatures within 50 K, better than guessing their median and 75% in order). So did an earlier version, whose cases guided its changes. It ran at its own doses, on flat faces, and is fitted to no case, but wasn't built blind to any. Growth counted, self-limited or not, at any temperature that the paper tried, unless one foreign solid stayed favoured. The figures are rev-vdW-DF2's. Its new cases are too few for a pass. Of 6 processes that grew the metal, it grew it in 3, but all of those are just old cases with one more dose. In 6 that grew an oxide or a nitride, it grew no metal, but nothing else either. For 7 precursors, its temperatures of decomposition were a mean 219 K from the published ones (42% of the absolute temperature; +162 K with its sign), or 120 K (23%; +40 K) if their carbon can become graphite, against 85 K for guessing their median. Many of the published ones are only upper bounds, and one is disputed. On the old cases, which are no test of the changes, it grew the metal in 19 of the 24 that did (RPBE in 4, and rev-vdW-DF2 in 2 if every adsorbate crowds every other), and wrongly in 3 of the 11 that didn't. It was off by 78 K (16%; +58 K) in 18 lowest reported temperatures of growth, against 47 K for guessing, and by 267 K (50%; +255 K) in 8 of decomposition, or 126 K (24%; +37 K) with graphite, against 86 K. Temperatures outside 50 to 650 °C count as those ends, and without graphite 9 of the 15 precursors didn't decompose below 650 °C. Most of the processes that grew the metal burn the ligands of Ru, Rh or Ir, and none confirms the model's growth from a chloride, or of a silicide or an aluminide.", "The model also missed our pass mark on published processes for Co, Cu, Ni, Pt, W and four nitrides, with no silicide or aluminide among them. They were listed beforehand, but the model was then changed after runs on closely related cycles, and a few weren't calculated. In rev-vdW-DF2 it grew the metal in 13 of 15 that did (7 if every adsorbate crowds every other, and 4 in RPBE), though two of those were only a Cu precursor's own decomposition. The count stayed at 13 until more of nitrogen's steps were added, which made it 14, but that came after these results had been seen, so the gain is no test. It grew the metal in just 2 of 12 more that had been set aside as poorer tests. It grew a conducting nitride in 2 of 10 that did, and only from 450 °C. Of 28 that gave an oxide, another nitride or nothing, it wrongly grew the conductor in 11 (4 with that crowding), and nothing in 14. With O₂ or O₃ as the only co-reactant, all 12 processes of Co, Cu, Ni and W really gave oxides, but it gave the metal in 7. It was off by a mean 122 K (23% of the absolute temperature; +89 K with its sign) in 11 lowest reported temperatures of growth, most of all on the nitrides, against 79 K for guessing their median. In 11 temperatures of decomposition, many only bounds and none on Cu or Ni, it was off by 264 K (51%; +264 K), or 135 K (26%; +84 K) with graphite, against 66 K. Those figures count as 650 °C the 2 that didn't grow below that, and the 7 that didn't decompose (1 with graphite).", "Against the tabulated enthalpies of 26 whole reactions of 12 precursors (halides, carbonyls and RuO₄), for each molecule of precursor, the mean absolute error was 1.57 eV (47% of the mean size) in rev-vdW-DF2, 1.59 (47%) in r²SCAN+rVV10, 1.94 (57%) in optB88-vdW and 1.76 (52%) in RPBE. Every one was too far uphill in every method, so the methods' spread doesn't show this error. VASP repeated three of them in all but RPBE, and was a further 0.05 to 0.36 eV uphill (2% to 13% of the error). In rev-vdW-DF2, 93 differences between them of over 0.3 eV (5.1 on average) were 15% off, and 95% had the right sign. So rev-vdW-DF2 missed our pass mark (0.5 eV and 15%). For 3 that burn two precursors' ligands, the mean absolute error was 5.53 eV (8.9% of the mean size) in rev-vdW-DF2, 4.46 (7.1%) in r²SCAN+rVV10, 5.67 (9.1%) in optB88-vdW and 4.88 (7.8%) in RPBE. So rev-vdW-DF2 missed our pass mark (the same).", "Against 15 barriers of small molecules on Ru, Rh, Ir and NiAl, derived from measurements (three are those of functionals that match molecular beams, one of them RPBE), the mean absolute error was 0.41 eV (46% of the mean size) in rev-vdW-DF2, 0.50 (55%) in r²SCAN+rVV10, 0.35 (39%) in optB88-vdW and 0.16 (18%) in RPBE. On average rev-vdW-DF2 put the 7 from the gas 0.56 eV (77%) too low, the 5 splittings on the surface 0.29 eV (31%) too low and the 3 recombinations 0.28 eV (22%) too high. In rev-vdW-DF2, 29 differences between them of over 0.2 eV (0.87 on average) were 58% off, and 86% had the right sign. So rev-vdW-DF2 missed our pass mark (0.2 eV and 25%, with differences under 50% off and 85% right in sign). RPBE met it. Trends between faces are barely tested. No measured case had a halogen, a precursor or a large ligand, or was on Mo or a silicide.", "Against 9 binding energies of H, O and small molecules on Ru, Rh and Ir, derived from measurements, the mean absolute error was 0.33 eV (29% of the mean size) in rev-vdW-DF2, 0.49 (43%) in r²SCAN+rVV10, 0.33 (29%) in optB88-vdW and 0.29 (25%) in RPBE. In rev-vdW-DF2, all of them were too strong. RPBE's error is mostly that of NH₃ and two alkanes, which it binds too weakly or not at all. In rev-vdW-DF2, 7 differences between them of over 0.2 eV (0.61 on average) were 25% off, and 100% had the right sign. So rev-vdW-DF2 missed our pass mark (0.2 eV and 25%, with differences under 50% off and 85% right in sign). Trends between faces are barely tested. No measured case had a halogen, a precursor or a large ligand, or was on Mo or a compound."], "this_network": {"fragments": 62, "steps": {"with a saddle": 82, "with an estimated top": 3}, "layers": 13}, "how_steps_are_given": "Each functional's list is the reaction energy and the barrier (electronic, in eV), and log10 of the rate constant per second at 200, 300 and 400 °C. All are for the bare face, and count from reactants that lie apart, so crowding changes them. A rate is the constant times each reactant's coverage, and a landing's is for one site at its dose's pressure. The bonds and the prefactor are rev-vdW-DF2's, and the prefactor goes with the electronic barrier at 300 °C. The lists of fastest steps rank only scissions, chosen transfers and desorption, and not additions or most other reverse steps, which may be faster.", "cycle": {"simulation": "rev-vdW-DF2's at 400 °C", "outcome": "self-limited growth", "its last cycle's balance for each Ru atom, to two figures, without traces but with side reactions, which an endless supply of gas can make huge": "RuCp2(g) + 22000 N2H4(g) → Ru(s) + 10 HCN(g) + 43000 H2(g) + 22000 N2(g)", "route": "One closed route along that cycle's net flows, for one unit of Ru. Others run beside it, so its net reaction needn't be the balance.", "net": {"reaction": "RuCp2(g) + 5 N2H4(g) → Ru(s) + 10 HCN(g) + 10 H2(g)", "electronic energy, and free energy at 200, 300 and 400 °C with each gas at 1 bar, in eV": {"rev-vdW-DF2": [10.68, -1.76, -3.76, -5.8], "r²SCAN+rVV10": [12.27, -0.17, -2.17, -4.21], "optB88-vdW": [9.6, -2.84, -4.85, -6.88], "RPBE": [8.97, -3.47, -5.47, -7.51]}, "agreement": "The functionals agree on the sign at 300 °C, where they differ by up to 3.30 eV, or 81% of its mean size.", "by_other_methods": {"about": "Enthalpy at 298 K, partly from measurement. The gases and the solid's free atoms are in each method, in Gaussians, with rev-vdW-DF2's vibrations. The atoms condense by their elements' measured enthalpies of sublimation (CRC Handbook, 2000), and a compound forms from its elements in rev-vdW-DF2. It has no spin–orbit coupling, whose lowering of a heavy atom would put deposition further downhill. No rate or simulation uses it. Against the tabulated enthalpies of 12 reductions of gaseous halides and oxides by H₂, the mean absolute error was 0.46 eV (20% of the mean size) in ωB97M-V, 0.55 (23%) in ωB97M(2) and 0.35 (15%) in CCSD(T). So ωB97M-V missed our pass mark (0.5 eV and 15%). On the 26 reactions by which the slabs' methods were checked, the mean absolute error was 0.72 eV (21% of the mean size) in ωB97M-V, 0.85 (25%) in ωB97M(2) and 0.32 (9.4%) in CCSD(T). On the 3 that burn ligands, the mean absolute error was 1.68 eV (2.7% of the mean size) in ωB97M-V, 1.68 (2.7%) in ωB97M(2) and 0.32 (2.1%) in CCSD(T) (on the 1 that gave a value). No scored case had Rh or Ir.", "enthalpy_at_25_°C_eV": {"CCSD(T)": 6.23, "ωB97M-V": 7.47, "ωB97M(2)": 7.14}}}, "doses": [{"dose": "RuCp2", "sum": "RuCp2(g) + 2 C* → Ru(s) + 3 CCHCHC* + 2 H2(g)", "steps": [{"step": "RuCp2(g) → RuCp2*", "rev-vdW-DF2": [-1.32, 0.0, 3.7, 3.7, 3.6], "r²SCAN+rVV10": [-1.63, 0.0, 3.7, 3.7, 3.6], "optB88-vdW": [-1.25, 0.0, 3.7, 3.7, 3.6], "RPBE": [0.31, 0.31, -3.1, -2.4, -1.9]}, {"step": "RuCp2* → Ru(cyclo[CCHCHCHCH])(Cp)* + H*", "rev-vdW-DF2": [-3.0, 0.38, 10.4, 10.9, 11.2], "r²SCAN+rVV10": [-3.18, 0.38, 10.5, 10.9, 11.2], "optB88-vdW": [-2.92, 0.46, 9.6, 10.2, 10.6], "RPBE": [-2.24, 0.53, 8.9, 9.6, 10.1], "bonds_at_the_saddle": "C–H 1.55 Å", "log10_prefactor": 14.2}, {"step": "Ru(cyclo[CCHCHCHCH])(Cp)* → Ru(Cp)* + cyclo[CCHCHCHCH]*", "rev-vdW-DF2": [-0.05, 0.61, 7.0, 8.0, 8.7], "r²SCAN+rVV10": [-0.06, 0.65, 6.6, 7.7, 8.4], "optB88-vdW": [-0.01, 0.65, 6.5, 7.6, 8.4], "RPBE": [-0.11, 0.68, 6.2, 7.4, 8.2], "bonds_at_the_saddle": "Ru–C 2.63 Å", "log10_prefactor": 13.3}, {"step": "Ru(Cp)* → Ru* + (Cp)*", "note": "Its top is the highest of several saddles.", "rev-vdW-DF2": [-0.21, 4.6, 5.9, 6.8], "r²SCAN+rVV10": [-0.23, 4.7, 5.9, 6.8], "optB88-vdW": [-0.03, 0.83, 3.7, 5.1, 6.1], "RPBE": [0.5, 1.37, -2.0, 0.4, 2.1], "bonds_at_the_saddle": "Ru–C 2.92 Å", "log10_prefactor": 12.4}, {"step": "(Cp)* → cyclo[CCHCHCHCH]* + H*", "rev-vdW-DF2": [0.01, 0.65, 7.5, 8.5, 9.2], "r²SCAN+rVV10": [-0.04, 0.68, 7.2, 8.2, 9.0], "optB88-vdW": [0.06, 0.69, 7.1, 8.1, 8.9], "RPBE": [0.04, 0.68, 7.2, 8.2, 9.0], "bonds_at_the_saddle": "C–H 1.65 Å", "log10_prefactor": 14.2}, {"step": "cyclo[CCHCHCHCH]* → CHCHCHCCH*", "times": "2", "rev-vdW-DF2": [-0.46, 0.46, 8.4, 9.3, 9.8], "r²SCAN+rVV10": [-0.54, 0.48, 8.2, 9.1, 9.7], "optB88-vdW": [-0.4, 0.49, 8.1, 9.0, 9.6], "RPBE": [-0.42, 0.47, 8.4, 9.2, 9.8], "bonds_at_the_saddle": "C–C 1.89 Å", "log10_prefactor": 13.3}, {"step": "CHCHCHCCH* → CHCCHCHC* + H*", "times": "2", "rev-vdW-DF2": [-0.4, 0.37, 10.4, 10.9, 11.3], "r²SCAN+rVV10": [-0.46, 0.38, 10.2, 10.8, 11.2], "optB88-vdW": [-0.36, 0.38, 10.2, 10.8, 11.2], "RPBE": [-0.41, 0.36, 10.4, 11.0, 11.4], "bonds_at_the_saddle": "C–H 1.61 Å", "log10_prefactor": 14.2}, {"step": "CHCCHCHC* → CCHCHC* + CH*", "times": "2", "rev-vdW-DF2": [-1.01, 0.57, 7.2, 8.2, 9.0], "r²SCAN+rVV10": [-1.15, 0.56, 7.3, 8.3, 9.0], "optB88-vdW": [-0.9, 0.65, 6.3, 7.5, 8.3], "RPBE": [-0.92, 0.62, 6.7, 7.8, 8.5], "bonds_at_the_saddle": "C–C 1.89 Å", "log10_prefactor": 13.2}, {"step": "CH* + C* → CHC*", "times": "2", "rev-vdW-DF2": [1.05, 1.58, -3.8, -0.8, 1.3], "r²SCAN+rVV10": [1.2, 1.72, -5.2, -2.0, 0.2], "optB88-vdW": [0.97, 1.55, -3.5, -0.6, 1.4], "RPBE": [0.96, 1.52, -3.1, -0.3, 1.7], "bonds_at_the_saddle": "C–C 1.92 Å", "log10_prefactor": 13.1}, {"step": "2 CHC* → CCHCHC*", "rev-vdW-DF2": [-0.2, 1.27, -0.8, 1.6, 3.3], "r²SCAN+rVV10": [-0.11, 1.41, -2.3, 0.4, 2.2], "optB88-vdW": [-0.28, 1.22, -0.3, 2.0, 3.6], "RPBE": [-0.21, 1.32, -1.3, 1.1, 2.9], "bonds_at_the_saddle": "C–C 2.02 Å", "log10_prefactor": 12.8}, {"step": "2 H* → H2*, with no saddle by assumption", "times": "2", "note": "Many starts of H2* fell apart as they relaxed on the learned potential PET-MAD, so the simulation lets it split and rejoin with no saddle, beside any path that has one. DFT didn't test that.", "reaction_energy_eV": {"rev-vdW-DF2": 0.81, "r²SCAN+rVV10": 0.92}}, {"step": "H2* → H2(g)", "times": "2", "rev-vdW-DF2": [0.53, 0.53, 9.0, 9.9, 10.5], "r²SCAN+rVV10": [0.68, 0.68, 7.4, 8.6, 9.4], "optB88-vdW": [0.47, 0.47, 9.6, 10.4, 10.9], "RPBE": [0.32, 0.32, 11.3, 11.8, 12.1], "log10_prefactor": 14.6}, {"step": "Ru* → Ru(s)", "reaction_energy_eV": {"rev-vdW-DF2": -0.82, "r²SCAN+rVV10": -0.86, "optB88-vdW": -0.75, "RPBE": -0.7}}]}, {"dose": "N2H4", "sum": "3 CCHCHC* + 5 N2H4(g) → 10 HCN(g) + 8 H2(g) + 2 C*", "steps": [{"step": "CCHCHC* → 2 CHC*", "times": "3", "rev-vdW-DF2": [0.2, 1.47, -1.1, 1.5, 3.4], "r²SCAN+rVV10": [0.11, 1.52, -1.6, 1.1, 3.0], "optB88-vdW": [0.28, 1.5, -1.4, 1.2, 3.1], "RPBE": [0.21, 1.53, -1.7, 1.0, 2.9], "bonds_at_the_saddle": "C–C 2.02 Å", "log10_prefactor": 14.5}, {"step": "N2H4(g) → N2H4*", "times": "5", "rev-vdW-DF2": [-1.83, 0.0, 5.2, 5.1, 5.1], "r²SCAN+rVV10": [-2.01, 0.0, 5.2, 5.1, 5.1], "optB88-vdW": [-1.8, 0.0, 5.2, 5.1, 5.1], "RPBE": [-0.96, 0.0, 5.2, 5.1, 5.1]}, {"step": "N2H4* → 2 NH2*", "times": "5", "rev-vdW-DF2": [-2.09, 0.37, 10.0, 10.5, 10.9], "r²SCAN+rVV10": [-2.21, 0.44, 9.2, 9.9, 10.4], "optB88-vdW": [-2.13, 0.34, 10.2, 10.8, 11.1], "RPBE": [-2.0, 0.43, 9.3, 10.0, 10.5], "bonds_at_the_saddle": "N–N 1.82 Å", "log10_prefactor": 13.8}, {"step": "CHC* → CH* + C*", "times": "6", "rev-vdW-DF2": [-1.05, 0.52, 7.7, 8.6, 9.2], "r²SCAN+rVV10": [-1.2, 0.52, 7.7, 8.6, 9.2], "optB88-vdW": [-0.97, 0.58, 7.0, 8.1, 8.8], "RPBE": [-0.96, 0.55, 7.3, 8.3, 9.0], "bonds_at_the_saddle": "C–C 1.92 Å", "log10_prefactor": 13.2}, {"step": "NH2* → NH* + H*", "times": "10", "rev-vdW-DF2": [-0.64, 0.71, 7.3, 8.4, 9.1], "r²SCAN+rVV10": [0.71, 7.3, 8.3, 9.1], "optB88-vdW": [-0.54, 0.81, 6.3, 7.5, 8.4], "RPBE": [-0.46, 0.83, 6.0, 7.3, 8.2], "bonds_at_the_saddle": "N–H 1.40 Å", "log10_prefactor": 14.6}, {"step": "CH* → C* + H*", "times": "6", "rev-vdW-DF2": [-0.12, 0.9, 5.1, 6.6, 7.6], "r²SCAN+rVV10": [-0.23, 0.88, 5.3, 6.8, 7.8], "optB88-vdW": [-0.03, 1.01, 4.0, 5.7, 6.8], "RPBE": [-0.03, 0.97, 4.4, 6.0, 7.1], "bonds_at_the_saddle": "C–H 1.47 Å", "log10_prefactor": 14.5}, {"step": "NH* → H* + N*", "times": "10", "rev-vdW-DF2": [-0.03, 1.23, 1.7, 3.8, 5.2], "r²SCAN+rVV10": [-0.09, 1.28, 1.2, 3.3, 4.8], "optB88-vdW": [0.03, 1.25, 1.4, 3.5, 5.0], "RPBE": [-0.01, 1.16, 2.4, 4.4, 5.7], "bonds_at_the_saddle": "N–H 1.52 Å", "log10_prefactor": 14.5}, {"step": "C* + N* → CN*", "times": "10", "rev-vdW-DF2": [0.94, 2.12, -9.3, -5.4, -2.7], "r²SCAN+rVV10": [1.04, 2.25, -10.7, -6.6, -3.6], "optB88-vdW": [0.81, 2.11, -9.2, -5.3, -2.6], "RPBE": [0.79, 2.06, -8.7, -4.9, -2.2], "bonds_at_the_saddle": "C–N 1.76 Å", "log10_prefactor": 13.2}, {"step": "CN* + H* → HCN*", "times": "10", "rev-vdW-DF2": [0.34, 0.84, 4.1, 5.6, 6.8], "r²SCAN+rVV10": [0.49, 0.92, 3.2, 5.0, 6.2], "optB88-vdW": [0.28, 0.84, 4.1, 5.7, 6.8], "RPBE": [0.34, 0.85, 4.0, 5.6, 6.7], "bonds_at_the_saddle": "C–H 1.44 Å", "log10_prefactor": 13.0}, {"step": "HCN* → HCN(g)", "times": "10", "rev-vdW-DF2": [2.44, 2.44, -8.7, -4.2, -1.1], "r²SCAN+rVV10": [2.66, 2.66, -11.1, -6.2, -2.8], "optB88-vdW": [2.3, 2.3, -7.2, -3.0, 0.0], "RPBE": [1.6, 1.6, 0.3, 3.2, 5.2], "log10_prefactor": 17.2}, {"step": "2 H* → H2*, with no saddle by assumption", "times": "8", "values": "as above"}, {"step": "H2* → H2(g)", "times": "8", "values": "as above"}]}]}, "competing_reactions": {"fastest_steps_of_each_reactant_and_ligand": {"RuCp2*": [{"step": "RuCp2* → Ru(cyclo[CCHCHCHCH])(Cp)* + H*", "values": "as above"}, {"step": "RuCp2* → RuCp2(g)", "rev-vdW-DF2": [1.32, 1.32, 2.4, 4.8, 6.4], "r²SCAN+rVV10": [1.63, 1.63, -0.9, 2.1, 4.1], "optB88-vdW": [1.25, 1.25, 3.2, 5.4, 7.0], "RPBE": [-0.31, 0.0, 13.0, 13.1, 13.1], "log10_prefactor": 16.4}, {"step": "RuCp2* → Ru(Cp)* + (Cp)*", "rev-vdW-DF2": [-3.06, 1.25, 0.1, 2.3, 3.9], "r²SCAN+rVV10": [-3.21, 1.27, -0.1, 2.1, 3.7], "optB88-vdW": [-2.98, 1.22, 0.4, 2.5, 4.1], "RPBE": [-2.39, 1.23, 0.3, 2.5, 4.0], "bonds_at_the_saddle": "Ru–C 2.27 Å", "log10_prefactor": 13.3}], "N2H4*": [{"step": "N2H4* → 2 NH2*", "values": "as above"}, {"step": "N2H4* → NH2NH* + H*", "rev-vdW-DF2": [-0.89, 0.73, 7.2, 8.2, 8.9], "r²SCAN+rVV10": [-1.0, 0.77, 6.7, 7.8, 8.6], "optB88-vdW": [-0.81, 0.78, 6.6, 7.8, 8.5], "RPBE": [-0.71, 0.85, 5.9, 7.2, 8.1], "bonds_at_the_saddle": "N–H 1.46 Å", "log10_prefactor": 14.6}, {"step": "N2H4* → N2H4(g)", "rev-vdW-DF2": [1.83, 1.83, -1.5, 1.7, 3.9], "r²SCAN+rVV10": [2.01, 2.01, -3.4, 0.1, 2.6], "optB88-vdW": [1.8, 1.8, -1.2, 2.0, 4.2], "RPBE": [0.96, 0.96, 7.7, 9.3, 10.4], "log10_prefactor": 17.8}], "(Cp)*": [{"step": "(Cp)* → cyclo[CCHCHCHCH]* + H*", "values": "as above"}, {"step": "(Cp)* → CHCHCHCHCH*", "rev-vdW-DF2": [-0.06, 0.56, 7.4, 8.4, 9.1], "r²SCAN+rVV10": [-0.18, 0.58, 7.2, 8.2, 8.9], "optB88-vdW": [0.01, 0.6, 7.0, 8.1, 8.8], "RPBE": [-0.07, 0.58, 7.2, 8.2, 9.0], "bonds_at_the_saddle": "C–C 1.94 Å", "log10_prefactor": 13.3}]}, "the_precursor_alone": {"about": "One dose and purge of the precursor on the clean face at 400 °C, in rev-vdW-DF2's simulation.", "gases_given_off_less_taken_up_per_nm2": {"H2(g)": 4.5, "RuCp2(g)": -1.8}, "left_on_each_nm2": {"CCHCHC*": 4.4, "C2*": 0.072}, "one_of_its_routes": "RuCp2(g) → Ru(s) + 5/2 CCHCHC* + 5/2 H2(g)", "steps": [{"step": "RuCp2(g) → RuCp2*", "values": "as above"}, {"step": "RuCp2* → Ru(cyclo[CCHCHCHCH])(Cp)* + H*", "values": "as above"}, {"step": "Ru(cyclo[CCHCHCHCH])(Cp)* → Ru(Cp)* + cyclo[CCHCHCHCH]*", "values": "as above"}, {"step": "Ru(Cp)* → Ru* + (Cp)*", "values": "as above"}, {"step": "(Cp)* → cyclo[CCHCHCHCH]* + H*", "values": "as above"}, {"step": "cyclo[CCHCHCHCH]* → CHCHCHCCH*", "times": "2", "values": "as above"}, {"step": "CHCHCHCCH* → CHCCHCHC* + H*", "times": "2", "values": "as above"}, {"step": "CHCCHCHC* → CCHCHC* + CH*", "times": "2", "values": "as above"}, {"step": "CH* → C* + H*", "values": "as above"}, {"step": "CH* + C* → CHC*", "values": "as above"}, {"step": "2 CHC* → CCHCHC*", "times": "1/2", "values": "as above"}, {"step": "2 H* → H2*, with no saddle by assumption", "times": "5/2", "values": "as above"}, {"step": "H2* → H2(g)", "times": "5/2", "values": "as above"}, {"step": "Ru* → Ru(s)", "values": "as above"}]}, "by_thermodynamics": {"about": "Each reactant's most favourable overall reaction by itself or with the film, whatever its rate, among the calculated solids and this network's gases, by rev-vdW-DF2's free energy at 300 °C.", "RuCp2": {"reaction": "RuCp2(g) → Ru(s) + 15/2 C(s) + 5/2 CH4(g)", "electronic energy, and free energy at 200, 300 and 400 °C with each gas at 1 bar, in eV": {"rev-vdW-DF2": [-4.56, -5.42, -5.58, -5.74], "r²SCAN+rVV10": [-4.64, -5.5, -5.66, -5.82], "optB88-vdW": [-4.73, -5.59, -5.76, -5.91], "RPBE": [-3.37, -4.23, -4.39, -4.54]}, "agreement": "The functionals agree on the sign at 300 °C, where they differ by up to 1.37 eV, or 26% of its mean size."}, "N2H4": {"reaction": "N2H4(g) → 2 H2(g) + N2(g)", "electronic energy, and free energy at 200, 300 and 400 °C with each gas at 1 bar, in eV": {"rev-vdW-DF2": [-0.21, -1.88, -2.13, -2.38], "r²SCAN+rVV10": [-0.06, -1.73, -1.98, -2.23], "optB88-vdW": [-0.34, -2.0, -2.25, -2.51], "RPBE": [-0.4, -2.07, -2.32, -2.57]}, "agreement": "The functionals agree on the sign at 300 °C, where they differ by up to 0.34 eV, or 16% of its mean size."}}, "decomposition_in_the_gas": {"method": "Single points in Gaussian bases in our DFT code, on PBE0-D3(BJ) structures, for the single steps that a search with the learned potential OrbMol-v2 found likeliest. Saddles have transition-state theory's rates, and bonds that break without one a ceiling, from rejoining at every collision. The rates are for 10 Pa of the vapour in 100 Pa of N2, and are forward ones alone, so less is lost where the products rejoin. Surfaces, chains and routes of several steps aren't counted, and can be far faster. Against 5 measured rates of silanes' and aluminium alkyls' eliminations at high pressure, the rates were off by a mean factor of 18.1 in ωB97M-V, 19.8 in PBE0-D3(BJ) and 86.0 in r²SCAN-D4. As free-energy barriers, in ωB97M-V, 8 differences between them of over 0.2 eV (0.68 on average) were 29% off, and 100% had the right sign. So ωB97M-V missed our pass mark (tenfold, with differences under 50% off and 85% right in sign). No transition metal's rate was checked, nor the slowing at low pressure. These rates aren't in the simulation.", "RuCp2": {"fastest_at_400_°C": "RuCp2 → Ru(cyclo[CCHCHCHCH])Cp + H", "log10 of a ceiling on the calculated channels' forward rate per second at 200, 300 and 400 °C": {"ωB97M-V": [-35.8, -26.4, -19.7], "PBE0-D3(BJ)": [-33.4, -24.4, -18.0], "r²SCAN-D4": [-32.1, -23.3, -17.1], "ωB97M(2)": [-35.1, -25.8, -19.2], "CCSD(T)": [-34.8, -25.5, -19.0]}}, "N2H4": {"fastest_at_400_°C": "N2H4 → 2 NH2", "doubts": ["The total lacks N2H4 → NHNH + H2, which has no rate but may be faster."], "log10 of a ceiling on the calculated channels' forward rate per second at 200, 300 and 400 °C": {"ωB97M-V": [-16.7, -11.6, -8.0], "PBE0-D3(BJ)": [-16.1, -11.1, -7.6], "r²SCAN-D4": [-13.5, -9.0, -5.9], "ωB97M(2)": [-16.8, -11.7, -8.1], "CCSD(T)": [-15.6, -10.7, -7.3]}}}}, "simulated_growth": {"about": "Simulated every 25 °C. Growth is the metal's atoms a nm² in the last cycle, and counts from 0.15. It's unlimited, as in chemical vapour deposition, if it's over 30 or if a dose of the precursor by itself still deposits over a quarter as much after 200 to 1,900 s of it, on the shared steps, which lack any traps or routes that this cycle's add. That deposit may then still be changing, by tenfold or more. What one reactant deposits otherwise is named at about that share, and etching is a net loss of the metal. Such rates assume an endless supply of gas. Self-limited growth needn't be saturated, since the cycle may clear the residues that stop a reactant by itself. A window is where growth is self-limited, the metal's share of the deposit is within 9 at.% of the film's, the precursor doesn't go on depositing with its residues, and no foreign solid is named. One is named only if it's favoured at the end of every dose (in unlimited growth, of the precursor's), among the elements and the incomplete set of compounds, nearly all binary, that were calculated. The face also has to hold over one atom a nm² of each of its foreign elements, even if only in whole ligands, so a solid may be favoured within a window too. Of several, the one that gains most for each of its atoms is named, though another may be more stable. All four functionals put every checked deposition from a halide, a carbonyl or RuO4 too far uphill, by about half of its enthalpy's mean size, so a lack of growth, or etching, may be false even where they agree.", "doubt": "The precursor's carbon has no sink in the model's main runs, so any that stays shuts the face, and limits the growth by assumption. A lack of deposition by the precursor alone, or a window's upper end, is therefore no sign that it's stable. In the other limit, if its carbon can also become graphite with no barrier, which may be too easy, the precursor alone first goes on depositing at 325 °C in rev-vdW-DF2. Only bare C atoms and chains become graphite, so any other fragments can jam the face, and delay that by over 100 K. Whether rev-vdW-DF2 has a window rests on which adsorbates are assumed to crowd each other.", "rev-vdW-DF2": {"outcomes": {"50 to 350 °C": "no growth of Ru, with solid C favoured", "375 to 650 °C": "self-limited growth"}, "°C": [100, 150, 200, 250, 300, 350, 400], "Ru in a cycle": [0, 0, 0, 0, 0, 0.0059, 1.4], "Ru from the precursor alone, with no sink for its carbon": [0, 0, 0, 0, 0, 0, 0], "Ru from the precursor alone, if its residues can form solids, and its carbon graphite, with no barrier": [0, 0, 0, 0, 0.011, 2.7, 3.6], "C left in broken ligands by its first dose": [16, 17, 17, 18, 18, 18, 18], "at_350_°C_where_the_cycles_give_no_growth": {"left_on_each_nm2": {"N*": 6.2, "CCHCHC*": 4.4}, "most_limiting_step": "C* + N* → CN*, in the dose and purge of N2H4. Its barrier on the bare face is 2.12 eV. Made ten times faster both ways, it raises the growth a few cycles later from 0.0059 to 0.82, the most of 34 tried that pile up no residue. Over the last 20 of 200 more cycles the mean growth is 0.82 with that haste, and 0.0059 without."}}, "r²SCAN+rVV10": {"outcomes": {"50 to 375 °C": "no growth of Ru, with solid C favoured", "400 to 650 °C": "self-limited growth"}, "°C": [100, 150, 200, 250, 300, 350, 400], "Ru in a cycle": [0, 0, 0, 0, 0, 0, 1.1], "Ru from the precursor alone, with no sink for its carbon": [0, 0, 0, 0, 0, 0, 0], "Ru from the precursor alone, if its residues can form solids, and its carbon graphite, with no barrier": [0, 0, 0, 0, 0, 0.19, 2.9], "C left in broken ligands by its first dose": [16, 17, 17, 17, 18, 18, 18], "at_375_°C_where_the_cycles_give_no_growth": {"left_on_each_nm2": {"N*": 7.4, "CCHCHC*": 4.2, "C*": 0.3}, "most_limiting_step": "C* + N* → CN*, in the dose and purge of N2H4. Its barrier on the bare face is 2.25 eV. Made ten times faster both ways, it raises the growth a few cycles later from 0.077 to 0.41, the most of 35 tried that pile up no residue. Over the last 20 of 200 more cycles the mean growth is 0.41 with that haste, and 0.077 without."}}, "optB88-vdW": {"outcomes": {"50 to 350 °C": "no growth of Ru, with solid C favoured", "375 °C": "self-limited growth, with solid C favoured", "400 to 650 °C": "self-limited growth"}, "°C": [100, 150, 200, 250, 300, 350, 400], "Ru in a cycle": [0, 0, 0, 0, 0, 0, 1.4], "Ru from the precursor alone, with no sink for its carbon": [0, 0, 0, 0, 0, 0, 0], "Ru from the precursor alone, if its residues can form solids, and its carbon graphite, with no barrier": [0, 0, 0, 0, 0, 2.7, 5.4], "C left in broken ligands by its first dose": [16, 16, 18, 18, 18, 18, 18], "at_350_°C_where_the_cycles_give_no_growth": {"left_on_each_nm2": {"N*": 5.3, "CCHCHC*": 4.4}, "most_limiting_step": "C* + N* → CN*, in the dose and purge of N2H4. Its barrier on the bare face is 2.11 eV. Made ten times faster both ways, it raises the growth a few cycles later from 0.00097 to 0.95, the most of 39 tried that pile up no residue. Over the last 20 of 200 more cycles the mean growth is 0.94 with that haste, and 0.00097 without."}}, "RPBE": {"outcomes": {"50 to 650 °C": "no growth of Ru"}, "°C": [100, 150, 200, 250, 300, 350, 400], "Ru in a cycle": [0, 0, 0, 0, 0, 0, 0], "Ru from the precursor alone, with no sink for its carbon": [0, 0, 0, 0, 0, 0, 0], "Ru from the precursor alone, if its residues can form solids, and its carbon graphite, with no barrier": [0, 0, 0, 0, 0, 0, 0], "C left in broken ligands by its first dose": [0, 0, 0, 0, 0, 0, 0], "at_400_°C_where_the_cycles_give_no_growth": {"left_on_each_nm2": {"N*": 4.1, "C*": 0.32}}}, "rev-vdW-DF2, if every adsorbate crowds every other": {"50 to 425 °C": "no growth of Ru, with solid C favoured", "450 °C": "self-limited growth, with solid C favoured", "475 to 650 °C": "self-limited growth"}}, "one_simulated_cycle": {"about": "Cycle 4 of rev-vdW-DF2's simulation at 400 °C, on each nm². Only the largest amounts are given.", "doses": [{"dose": "RuCp2", "gases_given_off_less_taken_up": {"H2(g)": 2.6, "RuCp2(g)": -1.4, "N2(g)": 0.15, "HCN(g)": 0.0081}, "left_after_its_purge": {"CCHCHC*": 4.4, "N*": 4.3, "C2*": 0.073}}, {"dose": "N2H4", "gases_given_off_less_taken_up": {"H2(g)": 60000, "N2H4(g)": -30000, "N2(g)": 30000, "HCN(g)": 14, "NH3(g)": 0.0086}, "left_after_its_purge": {"N*": 4.6, "C*": 3.8}}]}, "simulated_window_up_to_400_°C": {"rev-vdW-DF2": "375 to 400 °C", "r²SCAN+rVV10": "400 °C", "optB88-vdW": "400 °C", "RPBE": "none", "agreement": "The functionals disagree on whether there is one.", "rev-vdW-DF2, if every adsorbate crowds every other": "none", "what the precursor's own deposition leaves of each window if its carbon can also become graphite with no barrier": {"rev-vdW-DF2": "none", "r²SCAN+rVV10": "none", "optB88-vdW": "none"}, "caveat": "Within rev-vdW-DF2's window, a long dose of the precursor by itself favours solid C. It might go on decomposing on that solid, which the model can't show, so a real window may end far lower.", "solids_within_a_cycle": "At 400 °C rev-vdW-DF2 favours solid C after RuCp2, by 0.86 eV an atom. The model keeps such atoms on top, for another dose to remove, so a real film may be less pure, or that solid.", "self-limited growth, without the window's other conditions": {"rev-vdW-DF2": "375 to 400 °C", "r²SCAN+rVV10": "400 °C", "optB88-vdW": "375 to 400 °C", "RPBE": "none"}}}